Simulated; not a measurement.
{"formula": "PrBO3", "space_group": "Pnma", "property": "point defect", "of": {"defect": "interstitial B"}, "method": {"name": "r²SCAN supercell at one k-point, searched from several starting structures in PBEsol, relaxed in VASP, given its energies by single points in our DFT code, corrected for its size, and set against HSE06's band edges", "program": "VASP 6.6.1 for the supercells' structures, with our DFT code for their energies, our DFT code for the band edges and the permittivity, and pydefect 0.10.1 for the correction", "known_error": "This sort of defect wasn't checked systematically, but donors' levels deeper than 0.1 eV were 0.4 eV from measured ones on average, and anion vacancies' 0.6 eV; formation energies were 0.5 eV off for Schottky and Frenkel pairs, nearly all in halides, and a like calculation of neutral oxygen vacancies was 0.8 eV off. All those tests but the oxygen vacancies' had VASP's energies for the supercells, and not our DFT code's. The cells weren't relaxed again in our DFT code, which would usually change the energies only slightly. A capture's relaxation and emission peak are more sensitive to that."}, "notes": ["Aligned by the mean electrostatic potential, HSE06's valence-band top lies 0.80 eV below r²SCAN's, and its conduction-band bottom 0.31 eV above r²SCAN's, whose gap is 5.24 eV with the supercell's settings. The 4f electrons of Pr are held in the core, so any band edge, level or trapping that they would bring is left out. Unless it is said below, a deep level stays put while those edges move, so its depth changes by that edge's shift.", "The remaining notes are on the crystal's structure and ground state.", "Pr is calculated as trivalent, with its 4f electrons held in the core, so their moment and levels are left out. Its PAW file is pslibrary's, regenerated with an added f projector that was set by agreement with VASP.", "Pr's filled 4f level can really lie above the anions' bands, and narrow the gap greatly.", "The gap in r²SCAN is usually too narrow, unless a real 4f level lies inside it."], "caution": "Some of these results are doubtful; see the notes after them.", "structure": {"cell": {"a": 5.799, "b": 5.074, "c": 8.178}, "sites": [["Pr", "4c", 0.2428, 0.25, 0.0846], ["B", "4c", 0.0837, 0.25, 0.7384], ["O", "4c", 0.0992, 0.25, 0.5717], ["O", "8d", 0.0878, 0.0167, 0.8234]], "relaxed_in": "r²SCAN", "starting_structure": "a calculated one from the Materials Project"}, "values": {"host_band_gap_eV": 6.34, "stable_charges": [3, 1], "further_charges_may_be_stable": true, "transition_levels": [{"charges": "+3/+1", "above_valence_band_eV": 3.69, "below_conduction_band_eV": 2.66}], "formation_energy_with_fermi_level_at_valence_band_top_eV": {"+3": -7.23, "+2": -3.54, "+1": 0.14}, "formation_energy_with_fermi_level_in_mid_gap_eV": 2.29, "growth_for_these_energies": {"favours_the_defect": "most", "chemical_potentials_from_elements_at_0_K_eV": {"B": -0.14}, "in_equilibrium_with": ["solid B₆O from the Materials Project", "solid PrB₆ from the Materials Project"]}, "opposite_growth": {"chemical_potentials_from_elements_at_0_K_eV": {"B": -5.86}, "in_equilibrium_with": ["O₂ gas at 1000 K and 1 bar", "solid Pr₂O₃ from the Materials Project"], "adds_to_formation_energy_eV": 5.72}, "capture_of_a_carrier": {"charge_before": 1, "captures": "hole", "zero_phonon_line_eV": 3.68, "relaxation_energy_eV": null, "mean_phonon_energy_meV": null, "huang_rhys_factor": null, "classical_barrier_to_nonradiative_capture_eV": null, "emission_peak_if_radiative_eV": null, "emission_width_at_300_K_eV": null}}, "ground_state": {"method": "r²SCAN", "program": "our DFT code", "energy_above_hull_meV_per_atom": 0, "magnetic_order_without_4f_moments": "none"}, "notes_on_the_results": {"notes": ["Charges from +3 to +1 were calculated, in a supercell of 80 atoms whose images lie 10.1 Å apart. There, at one mean-value k-point, away from Γ, VASP relaxed about 20 defect structures with PBEsol, and then, with r²SCAN, the best at each charge that the defect held. A relaxation stops, often at its first step in the second functional, once it is predicted to gain under 4 meV more in the first or 8 meV in the second, and that gain is counted. One that runs out of steps may have up to 50 meV left. The size correction (after Kumagai and Oba) uses a static permittivity of 11.2 to 14.6 by axis.", "The formation energies and levels are from single points in our DFT code with r²SCAN, at the same k-point, on the structures that VASP relaxed: the perfect cell's and the defect's at charges of +3, +2 and +1. The elements' energies are our DFT code's too, as the chemical potentials are. The structures, the spins, the orbitals that decide which states count, the band masses and the relaxation that follows a capture are VASP's. So are r²SCAN's own gap and band edges above, and the energy by which the perfect crystal traps a carrier, which therefore compares only roughly with the energies here. Our DFT code holds the 4f electrons of Pr in the core too, with an f projector that was set by agreement with VASP.", "The level (+3/+1) takes more than one electron at once, but there the charge +2 lies 0.00 eV higher, so near that a negative U isn't shown. It isn't known whether the defect can turn negative.", "At a charge of +3, it has 4 O at 1.47 to 1.51 Å, and one O atom has moved 1.0 Å towards it. At a charge of +1, it has 3 O at 1.50 to 1.58 Å.", "The competing phases have Pr only as trivalent, so a real phase with another valence could raise the defect's least cost. From its element at 0 K, whatever else that would form, it costs 0.14 eV less.", "At a charge of +1 the defect can capture a hole from the valence-band top, which frees 3.68 eV. The energy that the atoms then give to phonons is too sensitive to the small forces that were left on the initial structure, so it isn't given, and nor is what follows from it. Any error in HSE06's gap passes into these energies. This capture is at the level (+2/+1), 3.68 eV above the valence-band top and 2.66 eV below the conduction-band bottom. That isn't among the levels above, since the state at a charge of +2 misses being stable by 0.00 eV where it comes nearest. In that state, with one unpaired electron and 51% of the atoms' spin on one B, it has 3 O at 1.45 to 1.48 Å. The hole is taken from its band's edge, though by this method it first traps itself in this crystal, by 0.58 eV, which would lower the zero-phonon line by as much.", "These further numbers aren't settled. With a calculated band mass of 1.7 free-electron masses, a hydrogen-like model would bind the electron at a charge of 0 by roughly 0.13 eV.", "No charge more negative than +1 was calculated. The defect may rearrange again to take more carriers, so which of those are stable isn't known.", "These numbers aren't settled, and are only for information. With the Fermi level at the valence-band top, the formation energy came out at 6.36 eV or less at a charge of 0. A bound isn't a run's energy, but that of the next charge with a weakly bound carrier added.", "O₂ is taken as no richer than at 1000 K and 1 bar, and all else is at 0 K. With the Fermi level less than 2.41 eV above the valence-band top its energy is below zero, so it would form until it had pushed the Fermi level back.", "The size correction reaches 1.5 eV, so the energy at a charge of +3 is less sure. Each charge's spin was chosen at a k-point that splits degenerate levels, and in PBEsol unless another came close there, so a higher one may be the true one. Only its likeliest places were calculated, so a lower one may have been missed. Only the nearest neighbours are listed, so longer bonds may be left out. HSE06 often makes so wide a gap too narrow, by a few tenths of an eV or, in the widest, by over 2 eV, so levels may lie further from one edge or both than is given, and one just inside the true gap may be missed. The edges' error also passes into the formation energies of charged states, and of those with a shallow or localised carrier.", "The search started with this B in the crystal's open spaces, in a bond, and sharing a site with an atom of each element, though the outermost charges may have begun only in the open spaces. Where that left a charge with several likely forms, r²SCAN relaxed each, and chose among them. A lower form that none of the starts leads to isn't ruled out.", "The remaining notes are on the crystal's structure and ground state.", "Only estimates put some other structures of this formula higher, so one may still be lower. They rest on stored DFT results in VASP's r²SCAN, shifted by a fit to the scale of our DFT code's r²SCAN. Only the shift depends on structures that a learned potential relaxed."]}, "run_times": {"this_property": ["Our DFT code, r²SCAN single point (20 atoms, 36 k-points): 9 s on 4 vCPUs (AMD EPYC).", "Our DFT code, HSE06 single point with band energies (20 atoms, 24 k-points, bands at 1 k-point): 40 s on 16 vCPUs (AMD EPYC).", "Our DFT code, r²SCAN single point with band energies (20 atoms, 90 k-points, bands at 4 k-points): 12 s on 4 vCPUs (AMD EPYC).", "Our DFT code, r²SCAN DFPT Γ-point phonons, permittivity and Born charges with their ground state (20 atoms, 36 k-points, 144-point k-mesh for the field's response in a reduced basis): 3.3 min on 16 vCPUs (AMD EPYC).", "pydefect, finite-size charge corrections, 28 runs: 2 to 4 s each on 4 vCPUs, summing to 71 s.", "Our DFT code, r²SCAN single point, 4 runs (1 k-point): from 10 s (81 atoms, charged cell) to 17 s (81 atoms, spin-polarised, charged cell) on 16 vCPUs (Intel Xeon), summing to 54 s.", "Its runs, timed or not, include those on the perfect crystal, and any on an element, but not those behind its hull of competing phases."]}}